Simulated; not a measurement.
{"formula": "Ce2OS2", "space_group": "Pnma", "property": "effective masses", "method": {"name": "r²SCAN without spin–orbit coupling or phonons, as the bare bands' conductivity masses, averaged over each edge's carriers at 300 K", "program": "The DFT code and BoltzTraP2 26.3.1", "known_error": "We have no test on magnets or on bands as narrow as its holes', whose masses depend strongly on the functional, and whose real carriers often hop as small polarons."}, "notes": ["A carrier's mass is the harmonic mean over directions.", "The distance to the next band is the least at one k-point, among the states within 0.1 eV of the edge.", "A density-of-states mass is that of one band with both spins which would hold as many carriers.", "The moments are held in their order, which a real crystal may have lost at 300 K. Another order, even of nearly the same energy, can halve or double a heavy mass.", "Values are capped at 50 mₑ. A heavier mass is only rough, and the interpolation's noise can make it far too light.", "Coordinates of k are in the reciprocal axes of the conventional cell.", "The remaining notes are on the crystal's structure and ground state.", "r²SCAN leaves the 4f electron of trivalent Ce at the Fermi level, which can make an insulator a metal. A partly filled 4f shell has several states in r²SCAN, and a calculation can end in one that is up to 0.1 eV per atom above the lowest.", "Beside the open 4f shell of trivalent Ce, Eu or Yb, the gap in r²SCAN usually opens at the 4f levels, and was 4 to 8 times too narrow in our tests on five oxides.", "r²SCAN can choose the wrong magnetic order, or give one to a crystal that really has none."], "caution": "Some of these results are doubtful; see the notes after them.", "values": {"electron_mass_mₑ": 1.3, "electron_masses_by_direction_mₑ": {"along c": 0.99, "along b": 1.0, "along a": 2.4}, "electron_density_of_states_mass_mₑ": 0.8, "effective_density_of_conduction_states_at_300_K_per_cm3": 1.8e+19, "conduction_bottom_at": "Γ", "distance_to_the_next_conduction_band_of_its_spin_eV": 0.0, "distance_to_the_conduction_bottom_of_the_other_spin_eV": 0.32, "hole_mass_mₑ": "over 50", "hole_masses_by_direction_mₑ": {"along b": 19, "along a": "over 50", "along c": "over 50"}, "hole_density_of_states_mass_mₑ": 22, "effective_density_of_valence_states_at_300_K_per_cm3": 2.6e+21, "valence_top_at": "zone-boundary point k = (0, 0.5, 0)", "distance_to_the_next_valence_band_of_its_spin_eV": 0.0, "distance_to_the_valence_top_of_the_other_spin_eV": 1.96}, "structure": {"cell": {"a": 15.901, "b": 4.02, "c": 7.056}, "sites": [["Ce", "4c", 0.0402, 0.25, 0.2075], ["Ce", "4c", 0.1706, 0.25, 0.756], ["O", "4c", 0.033, 0.25, 0.8674], ["S", "4c", 0.3251, 0.25, 0.5423], ["S", "4c", 0.3955, 0.25, 0.0129]], "relaxed_in": "r²SCAN", "starting_structure": "a guess, made by putting other elements into another crystal's structure, and relaxing or resizing it with learned potentials"}, "ground_state": {"method": "r²SCAN", "program": "dft", "energy_above_hull_meV_per_atom": 0, "magnetic_order": "ferromagnetic", "kind_of_order_is_decided_in_this_method": false}, "notes_on_the_results": {"notes": ["Holes, whose edge lies at the zone-boundary point k = (0, 0.5, 0): 19.0 mₑ along b, 330 along a and 630 along c, with a harmonic mean of 52. Their density-of-states mass, that of one band with both spins which would hold as many carriers as all their valleys do, is 21.8 mₑ. Two bands of one spin meet at the edge, to within 5 meV. The other spin's edge lies about 1.96 eV lower.", "HSE06 puts the valence top at Γ, so the holes' masses may differ from these.", "The gap of these bands, 0.29 eV, is well under HSE06's, 2.43, so their edges may be other states than the real ones, or have other shapes.", "The conduction band may be cerium's 4f, which r²SCAN misplaces.", "The remaining notes are on the crystal's structure and ground state.", "The magnetic order is undecided, since the lowest states are too close to rank with confidence.", "The gap depends on the order: in r²SCAN and on the same k-points, another state, with opposed spins and no net moment, has a gap that is 0.17 eV wider."]}, "run_times": {"this_property": ["r²SCAN single point with band energies, 5 runs (20 atoms, 96 k-points, spin-polarised): from 3.0 min (bands at 36 k-points) to 6.2 min (bands at 320 k-points) on 16 vCPUs, summing to 22 min.", "BoltzTraP2, band interpolation and Boltzmann transport (20 atoms, 14 bands, 114 irreducible k-points): 5 s on 4 vCPUs (AMD EPYC).", "Together these used 5.9 vCPU-hours."]}}